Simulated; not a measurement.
{"material": "GeSe on SnSe₂", "family": "stacked monolayers of unlike semiconductors", "design": {"first": "SnSe2", "second": "GeSe"}, "what": "The band offsets of one monolayer on another. The barrier for an electron is the second sheet's conduction edge less the first's, and for a hole the first's valence edge less the second's. Where a sheet's two faces are of different elements, the one named last faces the other sheet. A polar sheet's free structure may be given either way up. No sheet's stability was tested. Structures are Cartesian, in Å.", "method": "The programs are VASP 6.6.1 (our patched build r9) and our DFT code, both without spin polarisation. Each free sheet is relaxed in r²SCAN+rVV10 in VASP, within its structure type, after a rough relaxation in PBEsol. Its band edges against the vacuum are from HSE06 in VASP, plus a shift by spin–orbit coupling. Its r²SCAN edges, which are given for comparison, are also VASP's, without the coupling. For SnSe₂, the spin–orbit shift is from r²SCAN in VASP. For GeSe, the spin–orbit shift is from r²SCAN in VASP. A slightly strained common cell gives the spacing, the binding and the dipole that joining makes, which is added to the offsets. The stack is relaxed in r²SCAN+rVV10 in VASP, with no dipole correction, and then in our DFT code, with a dipole correction, to forces of 0.03 eV/Å. Its binding and dipole are from single points in r²SCAN+rVV10 in our DFT code, with a dipole correction and without spin–orbit coupling. The common cell stands for a twisted or incommensurate stack, on which the spacing and binding depend. The sheets' mixing of states and screening of each other are left out, as are excitons, and an alloy is one ordered cell. The check against measurements used only VASP, with spin–orbit shifts from r²SCAN, so the steps in our DFT code are untested against measurement.", "check_against_measurements": {"summary": "No barrier for electrons was scored against a measurement in this family. Five between dichalcogenides of Mo, W or Pt were missed by 0.07 eV on average (Baranowski 2017, Li 2021, Catanzaro 2023, Zhao 2024, Zhang 2025). The one that was found for another sheet, from MoS₂ into BN, is converted from two measurements for holes that disagree (Xing 2020, Huberich 2026), and the calculation is 1.3 eV under their mean. The barrier for holes failed its check, mostly through doubtful measurements that it missed by up to 2.8 eV, as from WSe₂ into SnS₂ (Zribi 2019). It was 0.4 to 0.5 eV too small into BN from three dichalcogenides (Ulstrup 2019, Sushko 2020, Magorrian 2022), and 0.4 too large from MoSe₂ into PbI₂ (Xiao 2020). From WS₂ into GaS it is 0.97 eV, against 0.58 for stoichiometric GaS and 0.92 for a sulphur-poor film (Lu 2021). The least change below is a guess from those misses. No binding energy was checked.", "properties": {"barrier for electrons": {"bar": "unchecked", "least_change_taken_as_resolved": "0.6 eV"}}, "failed": {"barrier for holes": "an error in a change of 1.12 eV, against a bar of 0.35 and 1.07 for predicting no change, mostly through three doubtful measurements among nine"}}, "caution": "Some of these results are doubtful; see the notes after them.", "first": {"name": "SnSe2", "formula": "SnSe2", "structure_type": "octahedra, like CdI₂", "edges_against_the_facing_vacuum_eV": {"r2SCAN": {"valence": -6.34, "conduction": -5.214}, "HSE06": {"valence": -6.574, "conduction": -5.08}, "HSE06_with_spin_orbit_shift": {"valence": -6.52, "conduction": -5.068}}, "edges_in_this_cell's_zone": ["Γ", "M"], "gap_eV": 1.452, "least_direct_gap_eV": 1.83, "vacuum_rise_from_far_to_facing_side_eV": -0.0, "before_relaxing": {"symbols": ["Se", "Sn", "Se"], "cell": [[3.7037, 0.0, 0.0], [-1.85185, 3.207498, 0.0], [0.0, 0.0, 16.922763]], "positions": [[-0.0, 2.138332, 7.0], [0.0, 0.0, 8.461381], [1.85185, 1.069166, 9.922763]]}, "relaxed": {"symbols": ["Se", "Sn", "Se"], "cell": [[3.819432, 0.0, 0.0], [-1.909716, 3.307725, 0.0], [0.0, 0.0, 17.158352]], "positions": [[-0.0, 2.20515, 7.0], [-0.0, 0.0, 8.579176], [1.909716, 1.102575, 10.158352]]}}, "second": {"name": "GeSe", "formula": "GeSe", "structure_type": "puckered, like black phosphorus", "edges_against_the_facing_vacuum_eV": {"r2SCAN": {"valence": -4.908, "conduction": -3.314}, "HSE06": {"valence": -5.065, "conduction": -3.193}, "HSE06_with_spin_orbit_shift": {"valence": -5.048, "conduction": -3.229}}, "edges_in_this_cell's_zone": ["0.55 Å⁻¹ from Γ", "0.65 Å⁻¹ from Γ"], "gap_eV": 1.819, "least_direct_gap_eV": 2.076, "vacuum_rise_from_far_to_facing_side_eV": -0.0, "before_relaxing": {"symbols": ["Ge", "Se", "Ge", "Se"], "cell": [[3.96, 0.0, 0.0], [0.0, 4.368, 0.0], [0.0, 0.0, 16.544]], "positions": [[0.0, 0.17472, 9.544], [1.98, 2.00928, 9.544], [1.98, 2.35872, 7.0], [0.0, -0.17472, 7.0]]}, "relaxed": {"symbols": ["Ge", "Se", "Ge", "Se"], "cell": [[3.786147, 0.0, 0.0], [0.0, 4.580577, 0.0], [0.0, 0.0, 16.58345]], "positions": [[0.0, 0.279277, 9.58345], [1.893074, 2.011011, 9.462981], [1.893074, 2.569566, 7.0], [0.0, 4.3013, 7.120468]]}}, "alignment": "type II or III, which this method doesn't settle. In the free sheets the conduction edge of SnSe₂ is 0.02 eV below the valence edge of GeSe, and with the dipole it is 0.54 eV above", "barriers_from_first_into_second_eV": {"electron": 1.275, "hole": -0.908}, "stack": {"principal_strains": [[0.0195, -0.0043], [0.0044, -0.0184]], "spacing_A": 3.162, "rigid_binding_meV_per_A2": 20.04, "rise_of_second_sheet_by_the_dipole_eV": -0.564, "before_relaxing": {"symbols": ["Se", "Sn", "Se", "Se", "Sn", "Se", "Se", "Sn", "Se", "Se", "Sn", "Se", "Se", "Sn", "Se", "Se", "Sn", "Se", "Se", "Sn", "Se", "Se", "Sn", "Se", "Ge", "Se", "Ge", "Se", "Ge", "Se", "Ge", "Se", "Ge", "Se", "Ge", "Se", "Ge", "Se", "Ge", "Se", "Ge", "Se", "Ge", "Se", "Ge", "Se", "Ge", "Se"], "cell": [[7.605652, 0.0, 0.0], [-3.802826, 13.488734, 0.0], [0.0, 0.0, 23.440802]], "positions": [[3.802826, 2.248122, 7.0], [5.704239, 3.372184, 8.579176], [3.802826, 4.496245, 10.158352], [-1.901413, 12.364673, 7.0], [3.802826, 0.0, 8.579176], [1.901413, 1.124061, 10.158352], [1.901413, 5.620306, 7.0], [3.802826, 6.744367, 8.579176], [1.901413, 7.868428, 10.158352], [-0.0, 2.248122, 7.0], [1.901413, 3.372184, 8.579176], [-0.0, 4.496245, 10.158352], [1.901413, 12.364673, 7.0], [0.0, 0.0, 8.579176], [5.704239, 1.124061, 10.158352], [-0.0, 8.992489, 7.0], [1.901413, 10.116551, 8.579176], [-0.0, 11.240612, 10.158352], [5.704239, 5.620306, 7.0], [-0.0, 6.744367, 8.579176], [-1.901413, 7.868428, 10.158352], [3.802826, 8.992489, 7.0], [-1.901413, 10.116551, 8.579176], [3.802826, 11.240612, 10.158352], [4.112826, 8.888354, 13.857352], [2.211412, 7.188503, 13.977821], [2.211412, 6.640231, 16.440802], [4.112826, 4.94038, 16.320334], [4.112826, 4.392109, 13.857352], [2.211412, 2.692258, 13.977821], [2.211412, 2.143987, 16.440802], [4.112826, 0.444135, 16.320334], [0.31, 13.384599, 13.857352], [-1.591414, 11.684748, 13.977821], [-1.591414, 11.136476, 16.440802], [0.31, 9.436625, 16.320334], [0.31, 8.888354, 13.857352], [-1.591414, 7.188503, 13.977821], [6.014238, 6.640231, 16.440802], [0.31, 4.94038, 16.320334], [0.31, 4.392109, 13.857352], [6.014238, 2.692258, 13.977821], [6.014238, 2.143987, 16.440802], [0.31, 0.444135, 16.320334], [4.112826, 13.384599, 13.857352], [2.211412, 11.684748, 13.977821], [2.211412, 11.136476, 16.440802], [4.112826, 9.436625, 16.320334]]}, "relaxed": {"symbols": ["Se", "Sn", "Se", "Se", "Sn", "Se", "Se", "Sn", "Se", "Se", "Sn", "Se", "Se", "Sn", "Se", "Se", "Sn", "Se", "Se", "Sn", "Se", "Se", "Sn", "Se", "Ge", "Se", "Ge", "Se", "Ge", "Se", "Ge", "Se", "Ge", "Se", "Ge", "Se", "Ge", "Se", "Ge", "Se", "Ge", "Se", "Ge", "Se", "Ge", "Se", "Ge", "Se"], "cell": [[7.605652, 0.0, 0.0], [-3.802826, 13.488734, 0.0], [0.0, 0.0, 23.087893]], "positions": [[3.965542, 2.189725, 7.088363], [5.86666, 3.284826, 8.6647], [3.966251, 4.407926, 10.243335], [-1.737755, 12.275678, 7.045299], [0.164259, 13.403153, 8.62123], [2.06557, 1.03667, 10.216051], [2.06498, 5.522161, 7.10691], [3.966883, 6.679739, 8.654581], [2.065775, 7.836616, 10.221041], [0.162711, 2.189727, 7.088357], [2.063838, 3.284839, 8.664701], [0.16343, 4.407927, 10.243342], [2.065069, 12.275681, 7.0453], [-3.638566, 13.403146, 8.621228], [5.868399, 1.036664, 10.216059], [0.162692, 8.915172, 7.064205], [2.063618, 10.050636, 8.614922], [0.162195, 11.15609, 10.196008], [5.867801, 5.522154, 7.10692], [0.164057, 6.679737, 8.654568], [-1.737043, 7.836619, 10.221041], [3.965517, 8.915173, 7.064206], [-1.739224, 10.050659, 8.614939], [3.965021, 11.156088, 10.196005], [3.949388, 8.863164, 13.370326], [2.047559, 7.152553, 13.692933], [2.04689, 6.691867, 16.185052], [3.948364, 4.960858, 16.08424], [3.9491, 4.592198, 13.549545], [2.047717, 2.855477, 13.47347], [2.048835, 2.219226, 15.905682], [3.94962, 0.499546, 15.721898], [0.147667, 13.46277, 13.224827], [-1.753273, 11.723327, 13.356146], [-1.75439, 11.296997, 15.832305], [0.146937, 9.572703, 15.793653], [0.14656, 8.863166, 13.370325], [-1.75528, 7.152547, 13.692925], [-1.75596, 6.691837, 16.185045], [0.145553, 4.961039, 16.08434], [0.146266, 4.592197, 13.549559], [5.850549, 2.855478, 13.473495], [5.851655, 2.219201, 15.905704], [0.146807, 0.499548, 15.721863], [-3.655164, 13.462817, 13.224796], [2.049571, 11.723314, 13.356152], [2.048433, 11.297013, 15.832292], [3.94977, 9.572699, 15.793669]]}}, "notes_on_the_results": {"warnings": ["Whatever its alignment is said to be, the junction has next to no gap, by HSE06's or r²SCAN's edges or at the k-points of the strained stack. Electrons can then cross between the sheets, which the stack's coarse k-mesh counts badly, so the dipole, the barriers and the type of alignment are unreliable.", "SnSe₂ isn't polar when free, but distorts in the stack. By our DFT code's single point on that sheet alone, the vacuum level then rises by 0.04 eV across it (3% of the smaller gap), from the first sheet's side to the second's. The dipole and the barriers leave that step out.", "GeSe isn't polar when free, but distorts in the stack. By our DFT code's single point on that sheet alone, the vacuum level then rises by 0.05 eV across it (4% of the smaller gap), from the first sheet's side to the second's. The dipole and the barriers leave that step out.", "In this cell GeSe ripples by 0.4 Å from crest to trough, in r²SCAN+rVV10. The spacing is between the faces' mean heights, and the binding is against the sheets held in that shape. The cell compresses that sheet, which probably enlarges the ripple."]}, "run_times": ["relaxation in r²SCAN+rVV10, in our DFT code (48 atoms): 96 s on 8 vCPUs (AMD EPYC).", "single point in r²SCAN+rVV10, in our DFT code, 3 runs (24 to 48 atoms): 20 to 28 s each on 8 vCPUs (AMD EPYC)."]}